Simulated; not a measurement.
{"formula": "Li4CuTaO6", "space_group": "C2", "property": "refractive index and optical absorption", "method": {"name": "r²SCAN by independent particles, moved to HSE06's gap, without excitons, local fields, phonons or spin–orbit coupling", "program": "dft", "known_error": "We have no test on magnets, and in our tests on 54 other crystals with direct gaps over 1.2 eV, it missed the refractive index measured below the gap by 3% on average."}, "notes": ["In a magnet one shift for all transitions is crude, and those within an ion's own shell, which colour many such crystals, are missing.", "The onsets share the error of HSE06's gap. In our tests on nine magnetic oxides of copper, HSE06's gap was always wider than the measured one, by 1.4 eV on average.", "The remaining notes are on the crystal's structure and ground state.", "r²SCAN can choose the wrong magnetic order, or give one to a crystal that really has none."], "caution": "The crystal's structure or ground state is in some doubt; see the notes after the results.", "values": {"refractive_index_at_long_wavelengths": 2.15, "electronic_permittivity": 4.6, "refractive_index_at_589_nm": 2.29, "refractive_index_at_589_nm_by_polarisation": {"perpendicular to the ab plane": 2.17, "along b": 2.35, "along a": 2.36}, "birefringence_at_long_wavelengths": 0.145, "birefringence_at_589_nm": 0.19, "abbe_number": 8.0, "onset_of_direct_absorption_at_1_per_μm_eV": 2.98, "onset_above_band_gap_eV": 0.04, "onset_of_direct_absorption_at_10_per_μm_eV": 3.06, "direct_absorption_at_589_nm_per_μm": 0, "efficiency_of_an_ideal_solar_cell_0.5_μm_thick_by_direct_absorption_percent": 4.4}, "structure": {"cell": {"a": 5.085, "b": 8.821, "c": 5.104, "beta": 109.14}, "sites": [["Li", "2a", 0, 0, 0], ["Li", "2a", 0, 0.3141, 0], ["Li", "2a", 0, 0.6335, 0], ["Li", "2b", 0, 0.479, 0.5], ["Cu", "2b", 0, 0.1466, 0.5], ["Ta", "2b", 0, 0.8134, 0.5], ["O", "4c", 0.2254, 0.978, 0.7361], ["O", "4c", 0.2468, 0.8034, 0.2691], ["O", "4c", 0.2494, 0.1561, 0.2676]], "relaxed_in": "r²SCAN", "starting_structure": "a calculated one from the Open Quantum Materials Database"}, "ground_state": {"method": "r²SCAN", "program": "dft", "energy_above_hull_meV_per_atom": 34, "magnetic_order": "antiferromagnetic"}, "notes_on_the_results": {"notes": ["Every transition is moved up by 1.44 eV, which makes the least direct gap 2.98 eV, as in HSE06. The band gap in HSE06 is 2.94 eV, and without phonons nothing is absorbed between the two.", "The transition across r²SCAN's least direct gap is weak: its Kane energy 2|p|²/m is 0.03 eV, as a mean over polarisations. No transition at that point up to 3.0 eV higher has a mean Kane energy of 1 eV. But absorption is strong just above that gap, so the transition across the least direct gap doesn't describe the edge.", "Up to 10 eV, the mean ε₂, smoothed by 0.1 eV, has peaks of 2.0 at 3.1 eV, 8.1 at 3.6 eV, 1.3 at 5.5 eV and 4.5 at 7.5 eV.", "Sunlight (AM1.5G) offers 2.2 mA/cm² above the band gap of 2.94 eV, of which a film 500 nm thick on a mirror, with no reflection at its front, absorbs 1.8. With only the radiative loss of a perfect absorber with that gap, a film's efficiency would be 4.4%.", "The remaining notes are on the crystal's structure and ground state.", "Without a U, the gap in r²SCAN of a compound with moments on an open d shell can be several times too narrow."]}, "run_times": {"this_property": ["HSE06 single point with band energies (24 atoms, 32 k-points, bands at 4 k-points, spin-polarised): 54 s on 16 vCPUs (Intel Xeon).", "r²SCAN single point with independent-particle optics (24 atoms, 225 k-points, 146 bands, k·p interpolation between the k-points, spin-polarised): 2.1 min on 16 vCPUs (Intel Xeon).", "r²SCAN single point with independent-particle optics (24 atoms, 225 k-points, 1 k-point for the optics, 41 empty bands, spin-polarised): 52 s on 16 vCPUs (Intel Xeon).", "Together these used 62 vCPU-minutes."]}}